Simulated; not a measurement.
{"formula": "Mo4Fe2C", "space_group": "Fd-3m", "property": "relaxed structure and formation energy", "method": {"name": "r²SCAN", "program": "dft", "known_error": "On magnetic metals in our tests, it missed measured formation enthalpies by 0.08 eV per atom and volumes by 2% on average. Its competing phases and elements may have used one too. Put on one zero, their energies agreed within 0.13 meV per atom in nine of ten, but about one magnetic run in fifty ended in another state."}, "notes": ["A learned potential took the relaxation's first steps, and DFT finished it. No distortion of lower symmetry was looked for, except any that an order of spins or orbitals brings, so the crystal may be unstable against one.", "The hull is built from a list of measured and predicted phases of these elements, in the same method. Most of those were relaxed by a learned potential and then loosely by DFT, which in a few left the potential's cell as it was.", "In our tests the cohesive energies of 22 transition metals missed by 0.4 eV per atom on average, and a compound carries its elements' errors in proportion.", "The states at the Fermi level are averaged over about 0.1 eV.", "A label such as Mo1 counts that element's sites, in the structure's order.", "Our list of phases has no other structure of this formula, so none was compared.", "r²SCAN puts the magnetic metals Cr, Fe and Co too low in energy beside many of their compounds, so one that has been made can seem unstable, most of all where that element is among its competing phases. In our tests, the formation energies of CoSb, Co₂P, Zr₂Co, HfCo₂, FeGe, FeSi and Cr₃Si lay about 0.1 to 0.2 eV per atom above measured ones, but those of Pt's alloys with Cr or Fe (CrPt₃, FePt, FePt₃ and Fe₃Pt) lay about as far below.", "r²SCAN can give a metal moments that are too large, or that the real one lacks, and can choose the wrong order."], "values": {"formation_energy_eV_per_atom": 0.026, "energy_above_hull_meV_per_atom": 83, "cohesive_energy_eV_per_atom": 5.61, "band_gap_eV": 0.0, "states_at_fermi_level_per_eV_per_atom": 0.66, "unenhanced_sommerfeld_coefficient_mJ_per_K2_per_mol_of_atoms": 1.56, "density_g_per_cm3": 9.24, "volume_Å3_per_atom": 13.03, "magnetic_order": "ferromagnetic", "kind_of_order_is_decided_in_this_method": true, "net_moment_μB_per_formula_unit": 4.23, "dimensions_of_bonding": 3, "is_polar": false, "nearest_neighbours_Å": {"Mo–C": 2.14, "Mo–Fe": 2.46}, "neighbours": {"Mo1": "6 Fe at 2.46 Å and 6 Mo at 2.91 Å [icosahedron]", "Mo2": "2 C at 2.14 Å (140° apart), 4 Fe (2 at 2.68 and 2 at 2.90 Å) and 10 Mo (2 at 2.91, 4 at 3.00 and 4 at 3.04 Å)", "Fe": "9 Mo (3 at 2.46, 3 at 2.68 and 3 at 2.90 Å) and 3 Fe at 2.69 Å [icosahedron]", "C": "6 Mo at 2.14 Å [CMo₆ octahedron]"}, "lowest_mixture_of_other_formulas": [{"formula": "Mo2C", "space_group": "Pbcn", "share_of_atoms": 0.429, "formation_energy_eV_per_atom": -0.132, "structure_is_from": "the Materials Project"}, {"formula": "Fe", "share_of_atoms": 0.286}, {"formula": "Mo", "share_of_atoms": 0.286}], "energy_above_that_mixture_meV_per_atom": 83}, "structure": {"origin_choice": 2, "cell": {"a": 11.343}, "sites": [["Mo", "16c", 0, 0, 0], ["Mo", "48f", 0.4353, 0.125, 0.125], ["Fe", "32e", 0.2088, 0.2088, 0.2088], ["C", "16d", 0.5, 0.5, 0.5]], "relaxed_in": "r²SCAN", "before_relaxation": {"source": "a calculated one from the Materials Project", "space_group": "Fd-3m", "origin_choice": 2, "cell": {"a": 11.336}, "sites": [["Mo", "16c", 0, 0, 0], ["Mo", "48f", 0.4362, 0.125, 0.125], ["Fe", "32e", 0.2063, 0.2063, 0.2063], ["C", "16d", 0.5, 0.5, 0.5]]}}, "notes_on_the_results": {"notes": ["The formation energy is relative to bcc Mo, ferromagnetic bcc Fe and graphite.", "The relaxed crystal is itself among the listed phases, one from the Materials Project, and the Materials Project or the COD lists a sample in its space group."]}, "run_times": {"relaxation_and_ground_state": ["The learned potential PET-OMat, first guess at the structure, which DFT may not use (28 atoms): 7 s on 4 vCPUs (Intel Xeon).", "r²SCAN single point (28 atoms, 3×3×3 k-mesh, spin-polarised): 31 s on 4 vCPUs (AMD EPYC).", "r²SCAN single point (28 atoms, 5×5×5 k-mesh, spin-polarised, light settings): 21 s on 16 vCPUs (AMD EPYC).", "r²SCAN relaxation, 2 runs (spin-polarised, 5 steps): 20 s (28 atoms, 5×5×5 k-mesh) and 3.2 min (56 atoms, 64 k-points) on 16 vCPUs (AMD EPYC).", "r²SCAN single point (28 atoms, 5×5×5 k-mesh, light settings): 18 s on 4 vCPUs (AMD EPYC).", "r²SCAN single point, 13 runs (spin-polarised): from 8 s (28 atoms, 5×5×5 k-mesh, light settings) to 3.5 min (112 atoms, 32 k-points, light settings) on 16 vCPUs (AMD EPYC), summing to 13 min.", "r²SCAN single point with band energies (28 atoms, 6×6×6 k-mesh, bands at 29 k-points, spin-polarised): 45 s on 16 vCPUs (AMD EPYC).", "Together these used 4.8 vCPU-hours."]}}